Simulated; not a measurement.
{"formula": "RbHgTlTe", "space_group": "F-43m", "property": "band gap", "method": {"name": "HSE06, without phonons or spin–orbit coupling, but for the values that name the coupling", "program": "dft", "known_error": "In our tests on 56 compounds of Tl, Pb or Bi, HSE06 without spin–orbit coupling missed the measured gap by 0.5 eV on average, and was usually too wide."}, "notes": ["The change that spin–orbit coupling makes to the gap is from HSE06 made self-consistent with it.", "In our tests on 16 gaps under 4 eV, HSE06 with the coupling was 0.2 eV narrower than measured on average, and it can be 1 eV narrower in an ionic crystal."], "values": {"band_gap_eV": 1.74, "gap_type": "direct", "valence_top_at": "W", "conduction_bottom_at": "W", "least_direct_gap_eV": 1.74, "band_gap_with_spin_orbit_eV": 1.15, "least_direct_gap_with_spin_orbit_eV": 1.15}, "structure": {"cell": {"a": 8.21}, "sites": [["Rb", "4a", 0, 0, 0], ["Hg", "4c", 0.25, 0.25, 0.25], ["Tl", "4b", 0.5, 0.5, 0.5], ["Te", "4d", 0.75, 0.75, 0.75]], "relaxed_in": "r²SCAN+rVV10", "starting_structure": "a calculated one from the Alexandria database"}, "ground_state": {"method": "r²SCAN+rVV10", "program": "dft", "energy_above_hull_meV_per_atom": 51, "band_gap_eV": 1.52, "band_gap_with_spin_orbit_eV": 0.98, "magnetic_order": "none"}, "run_times": {"this_property": ["HSE06 single point (4 atoms, 4×4×4 k-mesh): 7 s on 16 vCPUs (Intel Xeon).", "HSE06 single point with band energies (4 atoms, 3×3×3 k-mesh, bands at 1 k-point): 8 s on 16 vCPUs (Intel Xeon).", "HSE06+SOC single point with band energies (4 atoms, 3×3×3 k-mesh, bands at 1 k-point): 23 s on 16 vCPUs (Intel Xeon).", "Together these used 10 vCPU-minutes."]}}